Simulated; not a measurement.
{"formula": "RbCoTiTe3", "space_group": "P2_1/m", "property": "electric field gradients and quadrupole couplings", "method": {"name": "r²SCAN+rVV10", "program": "dft", "known_error": "In our tests on 74 crystals, none a known magnet or with a U, 83 quadrupole couplings lay typically 10% from the measured ones, but small ones can be far off, and in four salts with nearly degenerate d orbitals Fe's Mössbauer splittings were mostly 1.6 to 3 times too large."}, "notes": ["The gradients are for atoms at rest. Vzz is the tensor's principal value of largest size. A coupling is the size of eQVzz/h, for the isotope's tabulated quadrupole moment Q (Stone, IAEA, INDC(NDS)-0833, 2021). A site's number counts its element's sites in the structure's order.", "Spin–orbit coupling is left out, which can move the gradients at and beside Te. In our tests it moved some heavy elements' by next to nothing, and Bi's in Bi₂Se₃ by over half.", "The gradients are those of the magnetic state, whose order, uneven filling of the orbitals or slight distortion can give a site a gradient or an asymmetry that the structure's symmetry forbids. Where it makes a site's atoms differ, the largest is given. An NQR line leaves out the hyperfine field of that order, which would split it.", "The remaining notes are on the crystal's structure and ground state.", "The ground state's band edges weren't searched for again with spin–orbit coupling, so its gap with that may be too wide. The ground state's two gaps alone don't show whether spin–orbit coupling has inverted the bands.", "r²SCAN's large moments can open a gap in a chalcogenide or pnictide of Fe, Co or Ni that is really a metal, as FeSe is, though a real gap may also be over twice as wide.", "r²SCAN+rVV10 can choose the wrong magnetic order, or give one to a crystal that really has none.", "r²SCAN puts the magnetic metals Cr, Fe and Co too low in energy beside many of their compounds, so this crystal's energy above the hull may be too high."], "caution": "The crystal's structure or ground state is in some doubt; see the notes after the results.", "values": {"sites": {"Rb": {"Vzz_1e21_V_per_m2": -3.27, "asymmetry": 0.05, "isotope": "87Rb", "quadrupole_coupling_size_MHz": 10.6, "highest_NQR_line_MHz": 5.28}, "Co": {"Vzz_1e21_V_per_m2": 3.13, "asymmetry": 0.62, "Vzz_axis": "at 17° to its shortest bond (to Te)", "isotope": "59Co", "quadrupole_coupling_size_MHz": 31.8, "highest_NQR_line_MHz": 6.53}, "Ti": {"Vzz_1e21_V_per_m2": -2.38, "asymmetry": 0.49, "isotope": "49Ti", "quadrupole_coupling_size_MHz": 14.2, "highest_NQR_line_MHz": 2.97}, "Te1": {"Vzz_1e21_V_per_m2": -9.48, "asymmetry": 0.21}, "Te2": {"Vzz_1e21_V_per_m2": -13.1, "asymmetry": 0.24}, "Te3": {"Vzz_1e21_V_per_m2": 11.2, "asymmetry": 0.64}}}, "structure": {"cell": {"a": 9.361, "b": 3.973, "c": 10.63, "beta": 117.47}, "sites": [["Rb", "2e", 0.0136, 0.25, 0.2636], ["Co", "2e", 0.5228, 0.25, 0.6017], ["Ti", "2e", 0.4684, 0.25, 0.1706], ["Te", "2e", 0.3402, 0.25, 0.8688], ["Te", "2e", 0.6797, 0.25, 0.4493], ["Te", "2e", 0.7519, 0.25, 0.8586]], "relaxed_in": "r²SCAN+rVV10", "starting_structure": "a calculated one from the Alexandria database"}, "ground_state": {"method": "r²SCAN+rVV10", "program": "dft", "energy_above_hull_meV_per_atom": 34, "magnetic_order": "antiferromagnetic"}, "notes_on_the_results": {"notes": ["By Löwdin's projections, Co's d orbitals hold 7.76 electrons, and dxy + dx²−y² − (dxz + dyz)/2 − dz² is +0.14, with z along the axis of Vzz. These counts move charge from anions to cations, so they compare only between sites with like neighbours, and to about 0.03 electron. A positive imbalance makes Vzz more positive, but uneven p orbitals, which aren't counted, often outweigh it.", "The remaining notes are on the crystal's structure and ground state.", "In its magnetic order, a distortion shifts atoms by up to 0.02 Å, which is averaged out in the structure that is given."]}, "run_times": {"this_property": ["r²SCAN+rVV10 single point with electric field gradients (24 atoms, 160 k-points, spin-polarised): 7.4 min on 16 vCPUs (Intel Xeon).", "r²SCAN+rVV10 single point (24 atoms, 160 k-points, spin-polarised): 12 min on 16 vCPUs (Intel Xeon).", "Together these used 5.3 vCPU-hours."]}}